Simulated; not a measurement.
{"formula": "Ga3AlAs4", "space_group": "P-43m", "property": "point defect", "of": {"defect": "Si on Al's site"}, "method": {"name": "r²SCAN supercell at one k-point, searched from several starting structures in PBEsol, corrected for its size, and set against HSE06's band edges, with the energies of the states that are stable or nearly so from a larger supercell of 96 atoms", "program": "VASP 6.6.1, with our DFT code for the band edges and the permittivity, and pydefect 0.10.1 for the correction", "known_error": "Twenty donors' levels were 0.15 eV from measured ones on average, but the seven deeper than 0.1 eV were 0.4 off and the worst 1.4; formation energies were 0.5 eV off for Schottky and Frenkel pairs, nearly all in halides, and a like calculation of neutral oxygen vacancies was 0.8 eV off; those tests had no larger supercell."}, "notes": ["Charges from +1 to −1 were calculated, in a supercell of 48 atoms whose images lie 9.8 Å apart. There, at one mean-value k-point, away from Γ, VASP relaxed nine defect structures with PBEsol, and then, with r²SCAN, the best at each charge that the defect held. A relaxation stops, often at its first step in the second functional, once it is predicted to gain under 4 meV more in the first or 8 meV in the second, and that gain is counted. One that runs out of steps may have up to 50 meV left. The size correction (after Kumagai and Oba) uses a static permittivity of 12.6.", "A DX centre isn't ruled out, since the search has missed that deep state of charge −1 in other such donors. Only the nearest neighbours are listed, so longer bonds may be left out.", "The remaining notes are on the crystal's structure and ground state.", "The gap in r²SCAN is typically 20 to 30% too narrow, by our tests."], "structure": {"cell": {"a": 5.671}, "sites": [["Ga", "3c", 0, 0.5, 0.5], ["Al", "1a", 0, 0, 0], ["As", "4e", 0.2498, 0.2498, 0.2498]], "relaxed_in": "r²SCAN", "starting_structure": "an ordered model of a disordered alloy, made by putting other elements into a structure from the Materials Project or the Crystallography Open Database and relaxing it with the learned potential PET-OMat"}, "values": {"host_band_gap_eV": 1.66, "stable_charges": [1, 0], "transition_levels": [{"charges": "+1/0", "above_valence_band_eV": 1.65, "below_conduction_band_eV": 0.01, "kind": "shallow donor"}], "formation_energy_with_fermi_level_at_valence_band_top_eV": {"+1": -0.49, "0": 1.16, "-1": 3.43}, "formation_energy_with_fermi_level_in_mid_gap_eV": 0.33, "growth_for_these_energies": {"favours_the_defect": "most", "chemical_potentials_from_elements_at_0_K_eV": {"Si": 0.0, "Al": -1.0}, "in_equilibrium_with": ["solid GaAs from the Materials Project", "solid SiAs (structure by analogy)"]}}, "ground_state": {"method": "r²SCAN", "program": "our DFT code", "energy_above_hull_meV_per_atom": 3, "magnetic_order": "none"}, "notes_on_the_results": {"notes": ["Aligned by the mean electrostatic potential, HSE06's valence-band top lies 0.18 eV below r²SCAN's, and its conduction-band bottom 0.20 eV above r²SCAN's, whose gap is 1.28 eV with the supercell's settings. Unless it is said below, a deep level stays put while those edges move, so its depth changes by that edge's shift.", "With r²SCAN, VASP also relaxed the states that are stable or nearly so in a larger supercell, of 96 atoms whose images lie 13.9 Å apart, and corrected them likewise. That changed their energies by +0.02 eV at +1. The results include those changes, while the structures and any other state's energy are the first cell's. Counting from the valence-band top, the first cell alone gave (+1/0) shallow, under 0.01 eV from the conduction-band bottom by a hydrogen-like model.", "The level (+1/0) is shallow: no deeper state of its electron was found by a search that began in PBEsol, and a hydrogen-like model with a calculated band mass of 0.099 free-electron masses binds it by under 0.01 eV. No negative state was found to be stable in the gap (though the crossing (+1/−1) lies only 0.30 eV inside the conduction band).", "At a charge of +1, it has 4 As at 2.40 Å, where Al had 4 As at 2.45 Å.", "At a charge of −1 it or the atoms near it can rearrange, but the best such structure that was found misses being stable by 0.61 eV where it comes nearest: it has 3 As at 2.40 Å, where Al had 4 As at 2.45 Å, and lies 1.4 Å off the site.", "These energies put the crystal 3 meV per atom above its competing phases of other formulas, which is within the functional's error, so it is taken as level with them, which narrows the chemical potentials' range or fixes them.", "With the Fermi level less than 0.49 eV above the valence-band top its energy is below zero, so it would form until it had pushed the Fermi level back."]}, "run_times": {"this_property": ["Our DFT code, r²SCAN single point (8 atoms, 54 k-points): 5 s on 4 vCPUs (AMD EPYC).", "Our DFT code, HSE06 single point with band energies (8 atoms, 5×5×5 k-mesh, bands at 1 k-point): 34 s on 16 vCPUs (AMD EPYC).", "Our DFT code, r²SCAN single point with band energies (8 atoms, 5×5×5 k-mesh, bands at 4 k-points): 5 s on 4 vCPUs (AMD EPYC).", "Our DFT code, r²SCAN DFPT Γ-point phonons, permittivity and Born charges with their ground state (8 atoms, 128 k-points, 432-point k-mesh for the density and further k-points of its own for the field's response): 35 s on 16 vCPUs (AMD EPYC).", "pydefect, finite-size charge corrections, 9 runs: 2 to 3 s each on 4 vCPUs (AMD EPYC), summing to 22 s.", "Its runs, timed or not, include those on the perfect crystal, and any on an element, but not those behind its hull of competing phases."]}}